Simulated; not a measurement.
{"formula": "NaMo2(PO4)3", "space_group": "C2", "property": "Bader charges", "method": {"name": "r²SCAN+U (U = 2.7 eV on Mo), with Bader's analysis of the density", "program": "our DFT code", "known_error": "In our tests on over 100 crystals, our DFT code's and VASP's mean charges of an element differed by 0.01 e in the median, and by about 0.3 e at most, in perchlorates, where our DFT code's match a calculation with all the electrons."}, "notes": ["A Bader charge is not an oxidation state: in a salt it's usually smaller, and in an alloy it also counts how the atoms share the space.", "Our own script averages the atoms' charges, and gives any maximum of the density on a bond between two like atoms of a non-metal or metalloid to those atoms.", "The remaining notes are on the crystal's structure and ground state.", "The gap in r²SCAN+U may be too narrow, but a U on Mo or W can also open a gap in a crystal that is really a metal.", "r²SCAN+U can choose the wrong magnetic order, or give one to a crystal that really has none.", "With a U, an order of the d orbitals can distort a crystal far more than it really does."], "values": {"mean_charges_e": {"Na": 0.91, "Mo": 2.55, "P": 3.91, "O": -1.48}, "mean_basin_volumes_Å3": {"Na": 9.4, "Mo": 10.5, "P": 2.8, "O": 16.4}}, "structure": {"cell": {"a": 15.146, "b": 8.654, "c": 8.919, "beta": 124.48}, "sites": [["Na", "4c", 0.2475, 0, 0.2507], ["Mo", "4c", 0.1058, 0.4968, 0.318], ["Mo", "4c", 0.1056, 0.9974, 0.8186], ["P", "2a", 0, 0.2067, 0], ["P", "2b", 0, 0.2889, 0.5], ["P", "4c", 0.1437, 0.8529, 0.4968], ["P", "4c", 0.1454, 0.64, 0.9983], ["O", "4c", 0.0416, 0.9127, 0.3217], ["O", "4c", 0.0475, 0.5766, 0.8246], ["O", "4c", 0.0614, 0.1894, 0.6719], ["O", "4c", 0.0631, 0.305, 0.174], ["O", "4c", 0.0834, 0.1078, 0.0003], ["O", "4c", 0.0828, 0.3891, 0.4982], ["O", "4c", 0.1459, 0.8828, 0.6662], ["O", "4c", 0.1481, 0.5986, 0.1674], ["O", "4c", 0.1523, 0.6756, 0.4867], ["O", "4c", 0.1523, 0.8171, 0.9948], ["O", "4c", 0.2372, 0.9266, 0.5029], ["O", "4c", 0.2436, 0.5718, 0.011]], "relaxed_in": "r²SCAN+U (U = 2.7 eV on Mo)", "starting_structure": "a measured one from the Crystallography Open Database"}, "ground_state": {"method": "r²SCAN+U", "program": "our DFT code", "energy_above_hull_meV_per_atom": 0, "magnetic_order": "antiferromagnetic"}, "notes_on_the_results": {"notes": ["The basins leave out 2% of the cell, where the density is under 0.001 electrons per bohr³.", "The remaining notes are on the crystal's structure and ground state.", "The crystal's relaxation began in space group R-3c with 36 atoms in the primitive cell, and didn't keep that symmetry."]}, "run_times": {"this_property": ["Our DFT code, r²SCAN+U single point with Bader charges (72 atoms, 36 k-points, spin-polarised): 3.0 min on 16 vCPUs (AMD EPYC)."]}}